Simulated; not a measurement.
{"formula": "MgIn2O4", "space_group": "Imma", "property": "lattice thermal conductivity", "of": {"temperature_K": 600}, "method": {"name": "the phonons' Boltzmann equation with three-phonon, four-phonon and isotope scattering, and wave-like tunnelling between branches, on forces from r²SCAN", "program": "The DFT code, phono3py 4.13 and FourPhonon 1.3, with our own scripts for the force constants", "known_error": "In our test of r²SCAN near 300 K on 44 crystals that are bonded in three dimensions, it lay typically 13% above single crystals' measured values and 50% above polycrystals', and one in ten was off by a factor of 2."}, "notes": ["The crystal is taken as perfectly ordered, and any mixing of its elements on one kind of site, as in a solid solution, would usually lower the conductivity, and greatly if their masses differ widely.", "The conductivity is a mean over directions, for the perfect lattice as it is at 0 K, whether or not that survives to this temperature.", "The force constants were fitted to the forces in 100 randomly displaced supercells, with Born charges found by perturbation theory with r²SCAN.", "The strongest bonds set the cubic forces' share, which says little of a loosely held atom.", "The carriers' medians are weighted by the heat that each mode carries, and that of the free path needn't be the product of the other two. These medians follow whichever modes still carry the heat, so more scattering can raise them.", "Branches are counted from the lowest at each wavevector.", "The phonons' mesh has 630 wavevectors, and a listed mode's share of the heat is that of all its equivalent wavevectors together. The modes nearest Γ also stand for the longer waves that the mesh misses, so their shares, and those of the lowest frequencies, depend on the mesh.", "Tunnelling between branches is in the conductivity, and is left out of the shares of the heat and of the medians.", "The grains' walls are taken to scatter every phonon. The values by axis within one grain have the bulk crystal's tunnelling.", "An element's sites are numbered in the order in which the structure lists them.", "Wavevectors q are in the reciprocal axes of the conventional cell.", "The remaining notes are on the crystal's structure and ground state.", "The gap of an oxide of Zn, Cd, In or tetravalent Sn in r²SCAN is often half the real one."], "structure": {"cell": {"a": 6.241, "b": 6.357, "c": 8.847}, "sites": [["Mg", "4c", 0.25, 0.25, 0.25], ["In", "4a", 0, 0, 0], ["In", "4e", 0, 0.25, 0.6308], ["O", "8h", 0, 0.0241, 0.2428], ["O", "8i", 0.2358, 0.25, 0.0119]], "relaxed_in": "r²SCAN", "starting_structure": "a calculated one from the Materials Project"}, "values": {"conductivity_W_per_m_K": 8.8, "conductivity_by_axis_W_per_m_K": {"a": 8.7, "b": 9.5, "c": 8.1}, "isotopically_pure_conductivity_W_per_m_K": 8.8, "conductivity_in_100_nm_grains_W_per_m_K": 5.0, "conductivity_by_axis_within_one_100_nm_grain_W_per_m_K": {"a": 5.1, "b": 5.5, "c": 4.4}, "frequency_below_which_heat_is_carried_in_100_nm_grains_cm-1": {"50%": 80, "90%": 219}, "percent_of_heat_by_the_lowest_three_branches_in_100_nm_grains": 68, "lattice_thermal_diffusivity_mm2_per_s": 2.8, "isochoric_heat_capacity_MJ_per_m3_K": 3.09, "heat_carriers": {"median_free_path_nm": 68, "median_speed_km_per_s": 3.3, "median_lifetime_ps": 18, "percent_of_heat_capacity_that_carries_half_the_heat": 0.45}, "frequency_below_which_heat_is_carried_cm-1": {"50%": 58, "90%": 165}, "percent_of_heat_by_frequency_cm-1": {"0 to 25": 5, "25 to 50": 36, "50 to 75": 23, "75 to 100": 17, "100 to 125": 4, "125 to 150": 3, "150 to 175": 3, "175 to 200": 2, "200 to 225": 2, "225 to 250": 1, "over 250": 4}, "percent_of_heat_by_branch": {"1": 21, "2": 40, "3": 21, "4": 2, "5": 1, "6": 1, "7 to 42": 14}, "modes_that_carry_the_most_heat": [{"branch": 2, "at": "q = (0, 1/7, 0)", "equivalent_wavevectors": 2, "frequency_cm-1": 28, "speed_km_per_s": 3.7, "lifetime_ps": 150, "percent_of_heat": 3.8}, {"branch": 2, "at": "q = (1/9, 0, 0)", "equivalent_wavevectors": 2, "frequency_cm-1": 22, "speed_km_per_s": 3.6, "lifetime_ps": 230, "percent_of_heat": 3.8}, {"branch": 2, "at": "q = (0, 0, 1/5)", "equivalent_wavevectors": 2, "frequency_cm-1": 28, "speed_km_per_s": 3.6, "lifetime_ps": 150, "percent_of_heat": 3.5}, {"branch": 3, "at": "q = (0, 1/7, 0)", "equivalent_wavevectors": 2, "frequency_cm-1": 49, "speed_km_per_s": 6.4, "lifetime_ps": 44, "percent_of_heat": 3.3}, {"branch": 2, "at": "q = (1/9, 1/7, 1/5)", "equivalent_wavevectors": 8, "frequency_cm-1": 43, "speed_km_per_s": 3.5, "lifetime_ps": 52, "percent_of_heat": 3.3}, {"branch": 2, "at": "q = (1/9, 1/7, 0)", "equivalent_wavevectors": 4, "frequency_cm-1": 35, "speed_km_per_s": 3.5, "lifetime_ps": 80, "percent_of_heat": 2.8}, {"branch": 1, "at": "q = (0, 0, 1/5)", "equivalent_wavevectors": 2, "frequency_cm-1": 27, "speed_km_per_s": 3.5, "lifetime_ps": 120, "percent_of_heat": 2.7}, {"branch": 3, "at": "q = (1/9, 0, 0)", "equivalent_wavevectors": 2, "frequency_cm-1": 37, "speed_km_per_s": 6.1, "lifetime_ps": 51, "percent_of_heat": 2.5}], "heat_capacity_weighted_anharmonic_linewidth_percent_of_frequency": 3.0, "cubic_forces_at_classical_thermal_displacements_percent_of_harmonic": 26, "four_phonon_percent_of_heat_carrying_phonons_scattering": 7, "tunnelling_percent_of_conductivity": 5}, "ground_state": {"method": "r²SCAN", "program": "dft", "energy_above_hull_meV_per_atom": 33, "magnetic_order": "none"}, "notes_on_the_results": {"notes": ["The conductivity would be 8% higher without four-phonon scattering, and unchanged in the relaxation-time approximation.", "Our own correction for the longest sound waves, which phono3py's mesh samples poorly, gives 16% of the conductivity.", "Tunnelling isn't calculated again for the mean values without four-phonon scattering, with one isotope of each element and in grains, but is held at 0.43 W/(m K).", "By the fitted force constants, the lowest optical mode at Γ is 111 cm⁻¹, moving the atoms mostly along c, with 82% of its kinetic energy on In (77% on In1) and 11% on O (11% on O1); and the lowest mode of the waves that double the cell, at q = (1/2, 0, 1/2), is 71 cm⁻¹, with 81% of its kinetic energy on In (50% on In1 and 31% on In2) and 16% on O.", "A separate calculation of its harmonic spectrum, by frozen waves, found no imaginary mode at its own wavevectors."]}, "run_times": {"this_property": ["Drawing of randomly displaced supercells: 2 s on 4 vCPUs (AMD EPYC).", "r²SCAN single point, 78 runs: from 9 s (56 atoms, 4 k-points) to 28 s (70 atoms, 4 k-points) on 4 vCPUs (AMD EPYC), summing to 25 min.", "r²SCAN single point, 26 runs: from 6 s (56 atoms, 2×2×2 k-mesh) to 23 s (70 atoms, 12 k-points) on 16 vCPUs (AMD EPYC), summing to 5.2 min.", "r²SCAN DFPT permittivity and Born charges with their ground state (14 atoms, 108 k-points, further k-points of its own for the field's response): 73 s on 4 vCPUs (Intel Xeon Platinum 8375C).", "phono3py and FourPhonon, phonon Boltzmann transport with three-phonon scattering and randomly sampled four-phonon processes, after a fit of force constants to given forces (14 atoms, 630 three-phonon q-points): 4.1 min on 16 vCPUs (AMD EPYC).", "Together these used 4.2 vCPU-hours."]}}